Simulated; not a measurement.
{"formula": "Na3Li(SO4)2·6H2O", "space_group": "R3c", "property": "the elastic constants, and the bulk, shear and Young's moduli", "method": {"name": "small strains, starting from the crystal as relaxed in r²SCAN", "program": "our DFT code", "run_in": "r²SCAN", "as_run": ["Our DFT code strained the relaxed crystal, in r²SCAN."], "in_general": "The cell is strained slightly along each independent direction, its atoms are relaxed, and the elastic constants are read from the stresses, in the ground state's own method and magnetic order. The moduli are Hill's means for a dense polycrystal at 0 K. They say how a perfect crystal gives at first, and nothing of when it yields or breaks. Our DFT code, VASP or ABINIT gives the forces and stresses, and our own scripts fit the constants to them. Outside our DFT code they also relax the atoms, and they correct VASP's stress for its cutoff."}, "notes": ["Our DFT code strained the relaxed crystal, in r²SCAN."], "values": {"bulk_modulus_in_GPa": 34, "shear_modulus_in_GPa": 16, "Young's_modulus_in_GPa": 42}, "structure": {"cell": {"a": 8.37, "c": 30.038}, "sites": [["Na", "18b", 0.03, 0.2636, 0], ["Li", "6a", 0, 0, 0.2605], ["H", "18b", 0.0025, 0.3281, 0.8745], ["H", "18b", 0.0378, 0.4379, 0.459], ["H", "18b", 0.1, 0.3397, 0.4249], ["H", "18b", 0.1491, 0.4568, 0.2396], ["S", "6a", 0, 0, 0.1491], ["S", "6a", 0, 0, 0.3985], ["O", "6a", 0, 0, 0.1975], ["O", "6a", 0, 0, 0.4477], ["O", "18b", 0.0613, 0.1893, 0.3816], ["O", "18b", 0.1215, 0.4272, 0.208], ["O", "18b", 0.1444, 0.4282, 0.4496], ["O", "18b", 0.1847, 0.4863, 0.2984]], "relaxed_in": "r²SCAN", "starting_structure": "a calculated one from the Open Quantum Materials Database"}, "notes_on_the_results": {"notes": ["Elastic constants in GPa (atoms relaxed under strains of about 1%, x along a and y in the plane of a and b): C₁₁ = 57.7, C₁₂ = 23.9, C₁₃ = 21.5, C₃₃ = 58.1, C₄₄ = 14.4, C₁₄ = −2.3.", "A polycrystal, by Hill's mean: bulk modulus 34.1 GPa, shear modulus 16.0 GPa, Young's modulus 41.6 GPa, Poisson's ratio 0.30."]}, "run_times": {"this_calculation": ["Our DFT code, r²SCAN relaxation in a fixed cell for the elastic constants, 5 runs (64 atoms, 36 k-points): from 36 s to 61 s (both of those: 5 steps) on 16 vCPUs, summing to 3.8 min."]}}